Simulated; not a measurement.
{"formula": "C9H14O3", "space_group": "P-1", "property": "orbital make-up of the electronic states", "method": {"name": "r²SCAN+rVV10, with Löwdin's projections of the states", "program": "our DFT code", "known_error": "In our tests on 61 crystals, our DFT code and VASP agreed within 0.05 eV on a centre and 1 point on a share nine times in ten, but another choice of orbitals often changes a share by 10 to 60% of itself, and typically moves a centre by 0.1 eV, or by 0.3 for an early metal's d and 0.7 for a metal's p."}, "notes": ["Our DFT code projects the states on free atoms' orbitals, made orthogonal by Löwdin's method, and our own script averages over energy, so counts and shares are approximate.", "A shell's centre is the mean energy of the middle 80% of its filled states, over all its element's atoms, and its marks are the means around their 10% and 90% points. Its count includes its share of the bonds, so a formally empty shell has one too.", "What a shell has below the lowest energy that is counted, as in the 2s bands of N, O and F, is left out, so its count can be short.", "Energies are from the valence-band top, and states are counted down to −12 eV. A shell may have gaps between its marks, so its centre is a mean and needn't be a level. Weight in a distant band can pull a mark far out, and the centre too.", "The shares of the highest filled and the lowest empty state are means over any states that are degenerate with them. Those within 0.3 eV can differ, since a flatter band nearby can outweigh that state.", "The rest of the states lies in shells that aren't named, such as most elements' outer s, or in no orbital, as between the atoms.", "The remaining notes are on the crystal's structure and ground state.", "In a crystal of molecules, the gap in r²SCAN+rVV10 was typically 35 to 45% narrower than by G₀W₀ in our tests."], "values": {"filled_shells": {"C 2p": {"electrons_per_atom": 2.9, "centre_eV": -4.94, "lower_mark_eV": -9.2, "upper_mark_eV": -1.4}, "H 1s": {"electrons_per_atom": 0.6, "centre_eV": -5.64, "lower_mark_eV": -9.8, "upper_mark_eV": -3.0}, "O 2p": {"electrons_per_atom": 4.7, "centre_eV": -5.01, "lower_mark_eV": -9.5, "upper_mark_eV": -1.6}}, "shares_within_0.3_eV_of_the_valence_band_top_percent": {"C 2p": 67, "O 2p": 31, "the rest": 1}, "shares_within_0.3_eV_of_the_conduction_band_bottom_percent": {"C 2p": 90, "H 1s": 2, "the rest": 8}, "shares_of_the_highest_filled_state_percent": {"C 2p": 66, "O 2p": 32, "the rest": 1}, "shares_of_the_lowest_empty_state_percent": {"C 2p": 88, "H 1s": 2, "the rest": 9}}, "structure": {"cell": {"a": 7.369, "b": 8.126, "c": 8.149, "alpha": 88.25, "beta": 80.36, "gamma": 67.51}, "sites": [["C", "2i", 0.0022, 0.474, 0.1694], ["C", "2i", 0.0775, 0.8355, 0.4156], ["C", "2i", 0.1083, 0.1093, 0.4826], ["C", "2i", 0.1404, 0.3747, 0.884], ["C", "2i", 0.1431, 0.3488, 0.0532], ["C", "2i", 0.186, 0.9441, 0.398], ["C", "2i", 0.2831, 0.7922, 0.9787], ["C", "2i", 0.3482, 0.7874, 0.7918], ["C", "2i", 0.4754, 0.6018, 0.7199], ["H", "2i", 0.0036, 0.4527, 0.3014], ["H", "2i", 0.1373, 0.7066, 0.3504], ["H", "2i", 0.1915, 0.7135, 1.0102], ["H", "2i", 0.1947, 0.9287, 0.0266], ["H", "2i", 0.2169, 0.8444, 0.7306], ["H", "2i", 0.2558, 0.2313, 0.0937], ["H", "2i", 0.2483, 0.2625, 0.6603], ["H", "2i", 0.3364, 0.1713, 0.3884], ["H", "2i", 0.3313, 0.899, 0.3195], ["H", "2i", 0.4131, 0.7378, 0.0409], ["H", "2i", 0.3929, 0.5147, 0.7419], ["H", "2i", 0.3879, 1.0187, 0.7789], ["H", "2i", 0.3923, 0.4543, 0.221], ["H", "2i", 0.4776, 0.3955, 0.4142], ["O", "2i", 0.2097, 0.2209, 0.4708], ["O", "2i", 0.2836, 0.2499, 0.7732], ["O", "2i", 0.4685, 0.8925, 0.7519]], "relaxed_in": "r²SCAN+rVV10", "starting_structure": "a measured one from the Crystallography Open Database"}, "ground_state": {"method": "r²SCAN+rVV10", "program": "our DFT code", "energy_above_hull_meV_per_atom": 132, "magnetic_order": "none"}, "run_times": {"this_property": ["Our DFT code, r²SCAN+rVV10 single point with density of states (52 atoms, 48 k-points, 504-point k-mesh for the density of states): 3.7 min on 16 vCPUs (Intel Xeon)."]}}